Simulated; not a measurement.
{"formula": "LaHoS3", "space_group": "P2_1/m", "property": "band gap", "method": {"name": "HSE06, without phonons or spin–orbit coupling", "program": "our DFT code", "known_error": "In our tests on six semiconductors with 4f electrons in the core, HSE06's gap was narrower than the measured one, mostly an edge of absorption, by 0.35 eV on average and by up to 0.6."}, "notes": ["Real 4f levels can lie within the gap, and absorb light below it.", "The remaining notes are on the crystal's structure and ground state.", "Ho is calculated as trivalent, with its 4f electrons held in the core, so their moment and levels are left out. Its PAW file is pslibrary's, regenerated with an added f projector that was set by agreement with VASP."], "caution": "The crystal's structure or ground state is in some doubt; see the notes after the results.", "values": {"band_gap_eV": 1.49, "gap_type": "direct", "valence_top_at": "Γ", "conduction_bottom_at": "Γ", "least_direct_gap_eV": 1.49}, "structure": {"cell": {"a": 11.103, "b": 4.013, "c": 21.688, "beta": 101.3}, "sites": [["La", "2e", 0.0914, 0.25, 0.3647], ["La", "2e", 0.1999, 0.25, 0.0365], ["La", "2e", 0.3094, 0.25, 0.2336], ["La", "2e", 0.6983, 0.25, 0.2663], ["Ho", "2e", 0.0291, 0.25, 0.85], ["Ho", "2e", 0.1806, 0.25, 0.5464], ["Ho", "2e", 0.4468, 0.25, 0.9166], ["Ho", "2e", 0.5223, 0.25, 0.5872], ["S", "2e", 0.0365, 0.25, 0.2296], ["S", "2e", 0.1249, 0.25, 0.6626], ["S", "2e", 0.2541, 0.25, 0.8243], ["S", "2e", 0.3647, 0.25, 0.4645], ["S", "2e", 0.4548, 0.25, 0.1343], ["S", "2e", 0.493, 0.25, 0.7195], ["S", "2e", 0.6429, 0.25, 0.0138], ["S", "2e", 0.6575, 0.25, 0.402], ["S", "2e", 0.7474, 0.25, 0.6725], ["S", "2e", 0.7948, 0.25, 0.8649], ["S", "2e", 0.9137, 0.25, 0.5354], ["S", "2e", 0.9423, 0.25, 0.0571]], "relaxed_in": "r²SCAN", "starting_structure": "a calculated one from the Materials Project"}, "ground_state": {"method": "r²SCAN", "program": "our DFT code", "energy_above_hull_meV_per_atom": 0, "band_gap_eV": 1.07, "magnetic_order_without_4f_moments": "none"}, "notes_on_the_results": {"notes": ["The remaining notes are on the crystal's structure and ground state.", "Learned potentials relaxed some other structures of this formula and put them higher, and DFT didn't calculate them, so one may still be lower."]}, "run_times": {"this_property": ["Our DFT code, HSE06 single point with band energies (40 atoms, 6 k-points, bands at 3 k-points): 6.9 min on 32 vCPUs (AMD EPYC)."]}}